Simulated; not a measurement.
{"formula": "CaZnO2", "space_group": "Pna2_1", "property": "point defect", "of": {"defect": "interstitial O"}, "method": {"name": "HSE06 supercell at one k-point, with the atoms held where r²SCAN left them after a search in PBEsol, and corrected for its size", "program": "VASP 6.6.1, with our DFT code for the band gap and the permittivities, and pydefect 0.10.1 for the correction"}, "notes": ["Charges from +2 to −2 were calculated, in a supercell of 64 atoms whose images lie 10.3 Å apart. There, at one mean-value k-point, away from Γ, VASP relaxed 18 defect structures with PBEsol, and then, with r²SCAN, the best at each charge that the defect held. A relaxation stops, often at its first step in the second functional, once it is predicted to gain under 4 meV more in the first or 8 meV in the second, and that gain is counted. One that runs out of steps may have up to 50 meV left. The size correction (after Kumagai and Oba) uses a static permittivity of 7.2 to 11.1 by axis.", "Each charge's spin was chosen at a k-point that splits degenerate levels, and in PBEsol unless another came close there, so a higher one may be the true one. Only its likeliest places were calculated, so a lower one may have been missed. Only the nearest neighbours are listed, so longer bonds may be left out.", "The remaining notes are on the crystal's structure and ground state.", "The gap in r²SCAN is typically 20 to 30% too narrow, by our tests."], "caution": "Some of these results are doubtful; see the notes after them.", "structure": {"cell": {"a": 6.136, "b": 7.158, "c": 5.151}, "sites": [["Ca", "4a", 0.1047, 0.1218, 0], ["Zn", "4a", 0.0729, 0.6293, 0.019], ["O", "4a", 0.047, 0.6073, 0.4016], ["O", "4a", 0.1031, 0.1405, 0.4508]], "relaxed_in": "r²SCAN", "starting_structure": "a calculated one from the Alexandria database"}, "values": {"host_band_gap_eV": 3.84, "stable_charges": [0, -2], "further_charges_may_be_stable": true, "transition_levels": [{"charges": "0/-2", "above_valence_band_eV": 2.33, "below_conduction_band_eV": 1.51}]}, "ground_state": {"method": "r²SCAN", "program": "our DFT code", "energy_above_hull_meV_per_atom": 91, "magnetic_order": "none"}, "notes_on_the_results": {"notes": ["VASP then ran HSE06 on four of the defect's structures and on the perfect cell, with the atoms held. Those are the states that were stable in r²SCAN or might become so, and the hybrid hasn't tested any other charge. The valence-band top is the perfect cell's highest level, moved by r²SCAN's step from its k-point to the true top, and the gap of 3.8 eV is HSE06's by our DFT code.", "A charge of +1 isn't counted, since its last carriers are probably the band's own, which only so small a cell holds near the defect.", "As the Fermi level rises through the gap, the defect's charge seems to go from +1 to 0, then −2. (+1/0) isn't settled, and came out 0.04 eV above the valence-band top and 3.80 eV below the conduction-band bottom. (0/−2) lies 2.33 eV above the valence-band top and 1.51 eV below the conduction-band bottom. It takes more than one electron at once, but there the charge −1 lies 0.04 eV higher, so near that a negative U isn't shown.", "Counting from the valence-band top, the study from r²SCAN's energies, in the same gap, has (0/−1) at 1.96 eV; (−1/−2) at 2.31 eV.", "At a charge of −2, it has 2 Zn at 1.95 to 2.22 Å and 3 Ca at 2.25 to 2.29 Å. At a charge of 0, it has 1 O at 1.52 Å, and one O atom has moved 0.9 Å away from it. At a charge of +1, with one unpaired electron and 54% of the atoms' spin on three O, it has 1 O at 1.48 Å, and one O atom has moved 1.0 Å away from it.", "At a charge of +1, HSE06 leaves a force of 2.1 eV/Å, net of any in the perfect cell, on an atom, so that state might gain up to some tenths of an eV by relaxing.", "HSE06 often makes so wide a gap too narrow, by a few tenths of an eV or, in the widest, by over 2 eV, so levels may lie further from one edge or both than is given, and one just inside the true gap may be missed.", "The remaining notes are on the crystal's structure and ground state.", "Another structure of this formula, one built by analogy with a form of SrZnO₂, in space group Pnma, lies 57 meV per atom below the crystal."], "on_the_method": {"known_error": "This sort of defect wasn't checked systematically, but donors' levels deeper than 0.1 eV were 0.3 eV from measured ones on average, and anion vacancies' 0.5 eV."}}, "run_times": {"this_property": ["Our DFT code, r²SCAN single point (16 atoms, 48 k-points): 12 s on 4 vCPUs (AMD EPYC).", "Our DFT code, HSE06 single point with band energies (16 atoms, 54 k-points, bands at 1 k-point): 81 s on 16 vCPUs (AMD EPYC).", "Our DFT code, r²SCAN single point with band energies (16 atoms, 96 k-points, bands at 4 k-points): 17 s on 4 vCPUs (AMD EPYC).", "Our DFT code, r²SCAN DFPT Γ-point phonons, permittivity and Born charges with their ground state (16 atoms, 72 k-points, further k-points of its own for the field's response): 51 s on 16 vCPUs (AMD EPYC).", "pydefect, finite-size charge corrections, 18 runs: 2 to 3 s each on 4 vCPUs, summing to 37 s.", "Its runs, timed or not, include those on the perfect crystal, and the semilocal search for the defect's structures."]}}